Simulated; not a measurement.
{"fragment": "Br", "formula": "Br", "covered_by": "Si*, 24 in the cell, or 15.6 a nm²", "face": "NbSi₂(10-12)", "about": "Part of a network of reactions for the thermal atomic layer deposition of NbSi2 on itself. The slab was cut from the crystal at rev-vdW-DF2's lattice (a = 4.810, c = 6.607 Å), and is 7.6 Å thick, with its lowest 52% of atoms held and Si outermost. In rev-vdW-DF2 it had the lowest surface energy, by only 1 to 3%, of 24 endings of 6 low-index faces that aren't polar, each in its smallest cell, at chemical potentials midway between those of the film's equilibria with its two neighbouring solids. In rev-vdW-DF2's tests of this slab with Cl, CO and an adatom, a finer k-mesh than the energies' moved an energy of adsorption by up to 0.006 eV (0.5%), a wider cell (where the site was the same) by 0.01 eV (1.0%), and more held layers by 0.03 eV (2.5%), where the percentages are of those energies' mean size.", "method": "Plane-wave PAW DFT in our DFT code. rev-vdW-DF2 made the structures and vibrations, from starts that learned potentials proposed, and r²SCAN+rVV10, optB88-vdW and RPBE are single points on those structures. optB88-vdW is close kin to rev-vdW-DF2, so their agreement shows little. RPBE has no dispersion, so it binds large fragments too weakly, to the slab and to each other. A star marks what is adsorbed. Energies are electronic, with no zero-point energy unless they say so. PET-MAD ran with D3 dispersion. The slab is Nb27Si60, with its lowest 45 atoms held, in a cell of 1.53 nm² by 25 Å, with a dipole correction. Its k-mesh is 2×2 shifted for structures and 3×3 shifted for energies, which are extrapolated from a Gaussian smearing of 0.2 eV. Each energy had a search for lower electronic states. rev-vdW-DF2's also tested for a magnet, and the other methods have spin only where it found one. In a bond or a structure the slab's atoms are marked (s) and the layer's (l), and z is from the slab's highest atom under the layer alone. Atoms count as bonded within 1.22 times the sum of their covalent radii plus 0.1 Å, and hollows of different stacking aren't told apart. Wavenumbers are with the slab held still, so by the reduced mass the stretch of a bond to one of its atoms is too low, by up to about half where that atom is much the lighter. The layer is held still too, so the stretch of a heavy atom's bond to one of its light atoms can be several times too low. The layer serves as the surface. Its atoms stay near their places in the lowest arrangement found in which all touch the slab, and none of the slab's moves by over about 1.8 Å. Each energy is taken against that layer alone. Whatever the equation names is added to the whole layer. Whether such a layer would form, or last at a process's temperature, isn't tested here.", "the_layer_alone_in_rev-vdW-DF2": {"copies_by_their_bonds": {"Si to 1 Nb and 1 Si": 9, "Si to 1 Si": 5, "Si to 1 Nb and 3 Si": 3, "Si to 2 Nb and 1 Si": 2, "Si to 2 Nb and 2 Si": 2, "Si to 2 Nb and 4 Si": 1, "Si to 1 Nb and 2 Si": 1, "Si to 2 Si": 1}, "contacts_of_bonding_length_between_copies": {"Si–Si": 39}, "it_rebuilds_the_face": "It moves atoms of the slab by up to about 0.9 Å."}, "known_errors": ["Against 9 binding energies of H, O and small molecules on Ru, Rh and Ir, derived from measurements, the mean absolute error was 0.33 eV (29% of the mean size) in rev-vdW-DF2, 0.49 (43%) in r²SCAN+rVV10, 0.33 (29%) in optB88-vdW and 0.29 (25%) in RPBE. In rev-vdW-DF2, all of them were too strong. RPBE's error is mostly that of NH₃ and two alkanes, which it binds too weakly or not at all. In rev-vdW-DF2, 7 differences between them of over 0.2 eV (0.61 on average) were 25% off, and 100% had the right sign. So rev-vdW-DF2 missed our pass mark (0.2 eV and 25%, with differences under 50% off and 85% right in sign). Trends between faces are barely tested. No measured case had a halogen, a precursor or a large ligand, or was on Mo or a compound.", "That check is of clean faces. Among spectators only two values were checked, water's binding among O on Ru and CO's barrier to burning among O on Rh (with 0.44 of a layer, against the measured 0.5), and the mean absolute error was 0.18 eV (20% of the mean size) in rev-vdW-DF2, 0.33 (37%) in r²SCAN+rVV10, 0.18 (21%) in optB88-vdW and 0.27 (30%) in RPBE. These are too few for a pass.", "A lower arrangement may exist. A fragment that is no step's reactant has seldom had such a start.", "Of 161 random states and tops on covered faces, a search twice as long from another seed found one lower by over 0.1 eV for 29 (18%), by 1.12 eV at most, and only a higher one for 25. It found one for 1 of the 2 that had none.", "In 14 random cases with no spin in the narrower cells, VASP's r²SCAN+rVV10 gave the saddles' heights over their two ends within 0.008 eV of this program's on average (1.0% of their mean size), and 0.04 eV at worst."], "search": "The learned potential PET-MAD relaxed 32 starts. Another learned potential relaxed the lowest again, with more starts. DFT relaxed 4 of the proposed structures.", "reaction": "Br(g) → Br*", "its_energy_eV": {"covered": {"rev-vdW-DF2": -3.24, "r²SCAN+rVV10": -3.41, "optB88-vdW": -3.24, "RPBE": -2.75, "range": "0.66 eV, 21% of their mean size (0.17 eV without RPBE)", "signs": "agree"}, "clean": {"rev-vdW-DF2": -3.26, "r²SCAN+rVV10": -3.37, "optB88-vdW": -3.22, "RPBE": -2.73}}, "rise_from_the_clean_face_eV": {"rev-vdW-DF2": 0.02, "r²SCAN+rVV10": -0.04, "optB88-vdW": -0.02, "RPBE": -0.01, "range": "0.06 eV, of values near zero (0.06 eV without RPBE)", "signs": "too near zero to tell"}, "in_rev-vdW-DF2": {"bonded": "Br to 1 Si", "bonded_on_the_clean_face": "Br to 1 Nb and 1 Si", "bonds_to_the_slab_Å": {"Br1–Si(l)": [2.28]}, "bader_charge_e": -0.65, "work_function_eV": {"the_layer_alone": 4.77, "with_it": 4.81}, "structure_Å": "Br1 0.00 0.00 3.92; Si(l) -0.34 -1.03 1.91"}, "doubts": ["Some of these results are doubtful; see the notes after them."], "notes_on_the_results": {"doubts": ["Br* moves distant atoms of the slab or the layer by up to 0.7 Å, so its energy may include a change of the face itself.", "In rev-vdW-DF2 1 of 4 starts of Br* didn't stay as they were. The lowest of those moved an atom of the surface by 1.9 Å, 0.08 eV above the given state.", "The layer itself may not last. In rev-vdW-DF2 a structure of it in which a copy rose out of contact with the slab lay 0.68 eV lower, and was set aside."]}, "run_times": ["a search for a fragment's layers with the learned potential PET-MAD (120 atoms): 4,608 s on 16 vCPUs (AMD EPYC).", "anneals by molecular dynamics, and relaxations with a learned potential, and not DFT (111 atoms): 106 s on one shared H100.", "relaxations with a learned potential, and not DFT, 2 runs (111 to 112 atoms): 2 to 5 s each on one shared H100.", "rev-vdW-DF2 relaxation of a slab in our DFT code, 12 runs (111 to 112 atoms): 87 to 214 s each on 16 vCPUs (AMD EPYC, Intel Xeon).", "rev-vdW-DF2 single point on a slab in our DFT code, with a search for lower electronic states, 5 runs (111 to 112 atoms): 26 to 430 s each on 16 vCPUs (AMD EPYC, Intel Xeon).", "a search for a fragment's poses with the learned potential PET-MAD (112 atoms): 118 s on 16 vCPUs (Intel Xeon).", "r²SCAN+rVV10 single point on a slab in our DFT code, with a search for lower electronic states, 3 runs (111 to 112 atoms): 131 to 206 s each on 16 vCPUs (AMD EPYC).", "optB88-vdW single point on a slab in our DFT code, with a search for lower electronic states, 3 runs (111 to 112 atoms): 43 to 114 s each on 16 vCPUs (AMD EPYC).", "RPBE single point on a slab in our DFT code, with a search for lower electronic states, 3 runs (111 to 112 atoms): 35 to 97 s each on 16 vCPUs (AMD EPYC, Intel Xeon).", "rev-vdW-DF2 force constants of an adsorbate by finite differences in our DFT code (112 atoms): 238 s on 16 vCPUs (Intel Xeon)."]}